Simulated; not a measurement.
{"formula": "Fe6Ge2N", "space_group": "P4/mmm", "property": "magnetic moments under pressure", "method": {"name": "r²SCAN, from cells of slightly less and more volume with the shape and atoms relaxed, at 0 K", "program": "dft", "known_error": "In our tests of r²SCAN on three strongly magnetic metals, the net moment's fall with pressure was within 12% of the measured one in two of them, but three times too small in YFe₂, and in 29 crystals whose d ln m/d ln V was 1 or more, another meta-GGA found no magnetic order in half, and typically differed by a factor of two in the rest."}, "notes": ["The remaining notes are on the crystal's structure and ground state.", "r²SCAN can give a metal moments that are too large, or that the real one lacks, and can choose the wrong order."], "caution": "The crystal's structure or ground state is in some doubt; see the notes after the results.", "values": {"log_moment_slope_with_log_volume": 0.8, "hydrostatic_bulk_modulus_GPa": 155}, "structure": {"cell": {"a": 3.824, "c": 7.221}, "sites": [["Fe", "2e", 0, 0.5, 0.5], ["Fe", "2f", 0, 0.5, 0], ["Fe", "2g", 0, 0, 0.2744], ["Ge", "2h", 0.5, 0.5, 0.2627], ["N", "1a", 0, 0, 0]], "relaxed_in": "r²SCAN", "starting_structure": "a calculated one from the Alexandria database"}, "ground_state": {"method": "r²SCAN", "program": "dft", "energy_above_hull_meV_per_atom": 87, "magnetic_order": "ferrimagnetic", "kind_of_order_is_decided_in_this_method": false}, "notes_on_the_results": {"notes": ["With 2% less and more volume (steps of 0.02 in ln V), and the shape and atoms relaxed, in the same magnetic order, the pressure changes by +3.21 and −2.97 GPa, which is a bulk modulus of 155 GPa. Each 1% of volume changes a by 0.28% and c by 0.44%.", "The integral of the spin density's size, which is 1.87 μB per atom, changes by −1.63% when squeezed and by +1.57% when stretched, so d ln m/d ln V is 0.80. The net moment changes by −0.013 and +0.020 μB per formula unit.", "The remaining notes are on the crystal's structure and ground state.", "The magnetic order is undecided, since the lowest states are too close to rank with confidence."]}, "run_times": {"this_property": ["r²SCAN relaxation in a fixed cell, 7 runs (9 atoms, 810 k-points, spin-polarised): from 8 s (2 steps) to 40 s (4 steps) on 16 vCPUs, summing to 2.4 min."]}}